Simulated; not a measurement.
{"title": "On YF₃(010), AlCl(CH₃)₂ hands one Cl to one Y atom, and leaves with one of the surface's halogen atoms", "sort": "barrier of a ligand exchange", "process": "A model of a step in thermal atomic layer etching. Materials and reagents are varied systematically, so this pair needn't be a known or workable etch.", "equation": "F* + AlCl(CH₃)₂ → Cl* + AlF(CH₃)₂", "notation": "A star marks what is bound to the surface. Each gas is the one written molecule, though some would condense or form dimers, as those of Al and Ga do strongly.", "surface": "YF₃(010). The reacting atom is one of the top Y atoms, chosen for its low coordination. It starts with 8 F as neighbours, of which no F is terminal. Only paths that hand the ligand to that atom were searched.", "series": [{"series": "On fluorides and fluorinated surfaces, AlCl(CH₃)₂ hands one Cl to a metal atom, and leaves with one of the surface's halogen atoms", "what_changes": "the surface", "here": "YF₃(010)"}, {"series": "On YF₃(010), a reagent hands one Cl to one Y atom, and leaves with one of the surface's halogen atoms", "what_changes": "the reagent", "here": "AlCl(CH₃)₂"}, {"series": "On YF₃(010), a compound of Al hands one Cl to one Y atom, and leaves with one of the surface's halogen atoms", "what_changes": "the ligands that stay", "here": "AlCl(CH₃)₂"}, {"series": "On YF₃(010), Al(CH₃)₂L hands one L to one Y atom, and leaves with one of the surface's halogen atoms", "what_changes": "the ligand L", "here": "Cl"}, {"series": "On YF₃(010), AlCl(CH₃)₂ hands one Cl after another to one Y atom", "what_changes": "the number that the atom has already", "here": 0}], "method": {"slab": "The slab was cut from the crystal, at r²SCAN+rVV10's lattice, as a stoichiometric and nonpolar one whose ending the learned potential PET-MAD chose. Both its sides were relaxed in r²SCAN+rVV10 before its lowest atoms were held. For this record DFT relaxed all but the 36 held atoms of the slab's 144 (Y₃₆F₁₀₈), in a periodic cell of 13.02 by 13.46 Å at 71° (1.66 nm²) that is 27.5 Å high.", "dft": "Plane-wave PAW DFT, with a cutoff of 570 eV (around which the plane waves fade out), the Γ point alone, Gaussian smearing of 0.02 eV and a dipole correction. Each gas is one molecule in a box, at the same cutoff. Structures were converged on r²SCAN+rVV10's own forces, to 0.03 eV/Å unless a doubt says otherwise, by our optimiser, in which a learned potential only chooses the next point. Each energy is then a single point with a search for lower electronic states, magnetic ones included. The values in HSE06-D3(BJ), rev-vdW-DF2, RPBE and ωB97M-V are such single points on r²SCAN+rVV10's structures, and not those methods' own minima or saddles. RPBE has no dispersion term, so can put a state that dispersion binds, as it does a large adsorbed molecule, far too high.", "search": "Paths were searched with the potential PET-MAD (PET-MAD-S 1.6, learned from r²SCAN without spin), with D3(BJ) added. From 16 choices of reacting atoms it relaxed 417 poses with the bonds half made, tried to climb from 74 of them to saddles, and drove the bonds from 30 other starts, and found 43 paths, repeats included. The choices were of these sorts: Al goes to a bridging F of the same Y atom; Al goes to a bridging F that isn't bonded to that Y atom. 7 of the lowest paths were then tried in the DFT run that was kept. The record gives one that runs downhill from the gas if there is one, and otherwise the lowest, preferring those without side reactions. Each saddle has a negative curvature in DFT, and was followed down on both sides. A lower path, or another reaction altogether, may exist. Any barrier between the gas and the path's start wasn't searched for in DFT. Where a path's products lie above its saddle, it was ranked mostly by their energy in the potential. The potential also searched for deeper bound states, from about 30 starts in which the ligand had already passed. In r²SCAN+rVV10, none had a rise to the products over 0.1 eV above the path's largest.", "zero_point_terms": "They are harmonic, from the vibrations of 13 atoms at and around the reacting bonds, with all the others held.", "warnings": "The optimiser's points go through the program's interface for dynamics, which can warn of a trajectory's energy whenever the search jumps to an unrelated structure. A real change of electronic state at a given structure shows against its single point, and is then listed as a doubt."}, "known_errors": ["This sort missed our check against the temperatures at which chlorosilanes begin to exchange Cl for F on fluoride powders, which tests only an order. Over 14 cases, the path's highest point over the free reagent in r²SCAN+rVV10 put 16 of 22 like pairs (73%) in the measured order, where the mark was 75% and chance gives 50%. No other reagent or sort of surface was tested. Si(CH₃)₄, which doesn't react, lay above SiCl₄ on 5 of the 5 fluorides that have both values, where the mark was 5 of 6. No single step's measured barrier was found.", "A search with twice the effort and another seed led DFT to a highest saddle or a product over 0.1 eV lower in 8 of 28 repeated cases (by up to 1.19 eV), and to another sort of outcome in 3. On bare oxides alone, it found a lower one in 4 of 7. A finer k-mesh changed 14 cases' energies by 0.003 eV on average (0.4% of their mean size), and by at most 0.01.", "Molecules and crystals passed our check of the changes between like cases, against measured or tabulated enthalpies, which include the vibrations that these energies lack. r²SCAN+rVV10's mean errors, with their shares of the enthalpies' mean size, were 0.17 eV (5%) for 19 sublimations of halides, 0.10 eV (9%) for 13 gaseous dimers and adducts, 0.31 eV (33%) for 9 gas reactions that each exchange two to four F for Cl (half of it from InF₃ alone) and 0.33 eV (35%) for 4 reactions that form gaseous acetylacetonates. In the first two groups its values mostly lie above the enthalpies. On r²SCAN+rVV10's structures the four shares were 4, 8, 50 and 52% in HSE06-D3(BJ); 11, 10, 39 and 46% in rev-vdW-DF2; 43, 42, 41 and 53% in RPBE; 4, 5, 35 and 24% in ωB97M-V.", "Energies are electronic ones, extrapolated to no smearing, with no zero-point, thermal or entropy terms and no spin–orbit coupling. They hold for this slab and coverage, and the slab's size wasn't varied for this case."], "reacting_bonds": {"site_and_mechanism": "Al goes to a bridging F of the same Y atom", "bonds_to_form": ["Cl146–Y27", "Al145–F128"], "bonds_to_break": ["Al145–Cl146"], "bonds_free_to_break_or_stay": ["F128–Y27", "F128–Y28"]}, "outcome": "One saddle was found on the path. The step's largest rise is from the path's end to the products apart.", "values": [{"quantity": "barrier", "definition": "The energy of the saddle less that of the path's start.", "eV": {"r²SCAN+rVV10": 0.33, "HSE06-D3(BJ)": 0.37, "rev-vdW-DF2": 0.33, "RPBE": 0.48, "ωB97M-V": 0.28}, "agreement": "The slab's 4 methods with dispersion span 0.09 eV, or 27% of r²SCAN+rVV10's value.", "zero_point_term_to_add_eV": {"r²SCAN+rVV10": 0.0}}, {"quantity": "saddle's energy from the gas", "definition": "The energy of the saddle less that of the reactants apart. It's negative where the saddle lies below the gas's level.", "eV": {"r²SCAN+rVV10": -1.28, "HSE06-D3(BJ)": -1.22, "rev-vdW-DF2": -0.96, "RPBE": 0.18, "ωB97M-V": -1.28}, "agreement": "The slab's 4 methods with dispersion agree on the sign, and span 0.32 eV, or 25% of r²SCAN+rVV10's value. RPBE, without dispersion, has the opposite sign to r²SCAN+rVV10.", "zero_point_term_to_add_eV": {"r²SCAN+rVV10": 0.05}}, {"quantity": "reverse barrier", "definition": "The energy of the saddle less that of the path's end.", "eV": {"r²SCAN+rVV10": 0.81, "HSE06-D3(BJ)": 0.81, "rev-vdW-DF2": 0.73, "RPBE": 0.69, "ωB97M-V": 0.78}, "agreement": "The slab's 4 methods with dispersion span 0.08 eV, or 10% of r²SCAN+rVV10's value.", "zero_point_term_to_add_eV": {"r²SCAN+rVV10": 0.0}}, {"quantity": "largest rise", "definition": "Each method's own largest rise from one state to a later one, between the reactants and the products, among the states that it calculated. In r²SCAN+rVV10 it's from the path's end to the products apart.", "eV": {"r²SCAN+rVV10": 1.99, "HSE06-D3(BJ)": 1.88, "rev-vdW-DF2": 1.62, "RPBE": 0.61, "ωB97M-V": 1.93}, "agreement": "The slab's 4 methods with dispersion span 0.37 eV, or 19% of r²SCAN+rVV10's value.", "zero_point_term_to_add_eV": {"r²SCAN+rVV10": -0.06}}, {"quantity": "adsorption energy", "definition": "The energy of the path's start less that of the reactants apart. It's negative where the gas binds. That state is a chemically bound adduct, with Al145–F128 formed. Only places near the reacting sites were searched.", "eV": {"r²SCAN+rVV10": -1.6, "HSE06-D3(BJ)": -1.58, "rev-vdW-DF2": -1.3, "RPBE": -0.3, "ωB97M-V": -1.56}, "agreement": "The slab's 4 methods with dispersion agree on the sign, and span 0.30 eV, or 19% of r²SCAN+rVV10's value. RPBE, without dispersion, has the same sign as r²SCAN+rVV10.", "zero_point_term_to_add_eV": {"r²SCAN+rVV10": 0.06}}, {"quantity": "reaction energy", "definition": "The energy of the products apart less that of the reactants apart. It's negative where the step releases energy. The surface after was relaxed from this path's end, and may not be in its lowest form.", "eV": {"r²SCAN+rVV10": -0.1, "HSE06-D3(BJ)": -0.14, "rev-vdW-DF2": -0.08, "RPBE": 0.1, "ωB97M-V": -0.13}, "agreement": "The slab's 4 methods with dispersion agree on the sign, and span 0.06 eV. RPBE, without dispersion, has the opposite sign to r²SCAN+rVV10.", "zero_point_term_to_add_eV": {"r²SCAN+rVV10": 0.0}}, {"quantity": "reaction energy before anything leaves", "definition": "The energy of the path's end less that of the reactants apart.", "eV": {"r²SCAN+rVV10": -2.09, "HSE06-D3(BJ)": -2.03, "rev-vdW-DF2": -1.69, "RPBE": -0.52, "ωB97M-V": -2.06}, "agreement": "The slab's 4 methods with dispersion agree on the sign, and span 0.40 eV, or 19% of r²SCAN+rVV10's value. RPBE, without dispersion, has the same sign as r²SCAN+rVV10.", "zero_point_term_to_add_eV": {"r²SCAN+rVV10": 0.06}}, {"quantity": "desorption energy of what leaves", "definition": "The energy of the products apart less that of the path's end. It includes the surface's relaxation afterwards, and no barrier to it was searched for.", "eV": {"r²SCAN+rVV10": 1.99, "HSE06-D3(BJ)": 1.88, "rev-vdW-DF2": 1.62, "RPBE": 0.61, "ωB97M-V": 1.93}, "agreement": "The slab's 4 methods with dispersion agree on the sign, and span 0.37 eV, or 19% of r²SCAN+rVV10's value. RPBE, without dispersion, has the same sign as r²SCAN+rVV10.", "zero_point_term_to_add_eV": {"r²SCAN+rVV10": -0.06}}], "rate_constants": {"about": "log₁₀ of rates in s⁻¹ over one saddle at one site, by harmonic transition-state theory. Each takes its method's energies, and r²SCAN+rVV10's quantum vibrations of the atoms that the zero-point terms cover, with those under 50 cm⁻¹ raised to that. The spread is that of the methods with dispersion. It isn't the whole error, since tunnelling, other paths, anharmonic motion and the other atoms' entropy are left out. None is given where a barrier is too low for the theory, or from a molecule that the method binds by under 3kT. They haven't been checked against measurements, and aren't rates of growth or etching.", "tables": [{"of": "From the path's start over the saddle. The molecule can desorb instead, so this doesn't rank gases by how readily they react. The products lie above this saddle, so the whole step can be far slower.", "rates": [{"celsius": 150, "log10_per_second": {"r²SCAN+rVV10": 8.6, "HSE06-D3(BJ)": 8.2, "rev-vdW-DF2": 8.5, "RPBE": 6.8, "ωB97M-V": 9.2}, "spread_in_decades": 1.0}, {"celsius": 250, "log10_per_second": {"r²SCAN+rVV10": 9.4, "HSE06-D3(BJ)": 9.0, "rev-vdW-DF2": 9.3, "RPBE": 7.9, "ωB97M-V": 9.8}, "spread_in_decades": 0.8}, {"celsius": 350, "log10_per_second": {"r²SCAN+rVV10": 9.9, "HSE06-D3(BJ)": 9.6, "rev-vdW-DF2": 9.8, "RPBE": 8.7, "ωB97M-V": 10.3}, "spread_in_decades": 0.7}]}, {"of": "Backwards from the path's end over the saddle. The molecule can desorb instead, so this doesn't rank gases by how readily they react.", "rates": [{"celsius": 150, "log10_per_second": {"r²SCAN+rVV10": 3.0, "HSE06-D3(BJ)": 3.1, "rev-vdW-DF2": 4.0, "RPBE": 4.5, "ωB97M-V": 3.4}, "spread_in_decades": 1.0}, {"celsius": 250, "log10_per_second": {"r²SCAN+rVV10": 4.9, "HSE06-D3(BJ)": 5.0, "rev-vdW-DF2": 5.7, "RPBE": 6.1, "ωB97M-V": 5.2}, "spread_in_decades": 0.8}, {"celsius": 350, "log10_per_second": {"r²SCAN+rVV10": 6.2, "HSE06-D3(BJ)": 6.2, "rev-vdW-DF2": 6.9, "RPBE": 7.2, "ωB97M-V": 6.5}, "spread_in_decades": 0.7}]}]}, "notes": ["The potential also found a route to the products apart with no saddle, whose top it puts at -0.2 eV, so the gas may be able to leave without crossing this one.", "The bond Al145–F128 is already made at the path's start, so the reagent is chemically bound there, and any barrier to that bond's forming is unknown.", "The first search's path had its top at -0.98 eV from the reactants apart in r²SCAN+rVV10, and a saddle at which none of the step's bonds was clearly changing. So the search was repeated from another seed. This record gives the second path. The first's reaction energy is -0.10 eV."], "states": {"about": "All of these are r²SCAN+rVV10's, unless a key names another method. An atom's number is its place in the cell, and a bonded neighbour is any atom within about 1.3 times the sum of the covalent radii, which at a saddle can be a mere contact. Energies count from the surface before the step, with any arriving gas far away. An imaginary wavenumber is from DFT's curvature along a direction that the optimiser's model gave, so its size is a lower limit. A slab's gap and edges are those of the whole thin slab at its k-points, surface states and underside included, so they aren't the material's own. Where a molecule has no bound empty level, its LUMO is a state of its box. The dipole is the whole cell's, and is positive where its positive end is on top.", "in_order": [{"state": "the surface before the step", "is": "a minimum", "lengths_Å": {"F128–Y27": 2.22, "F128–Y28": 2.22}, "bonded_neighbours_Å": {"Y27": "8 F at 2.22 to 2.46", "Y28": "8 F at 2.22 to 2.46", "F128": "Y28 2.22, Y27 2.22"}, "bader_charges_e": {"Y27": 2.42, "Y28": 2.42, "F128": -0.8}, "gap_eV": {"r²SCAN+rVV10": 7.86, "HSE06-D3(BJ)": 9.2}, "band_edges_from_the_vacuum_eV": {"r²SCAN+rVV10": {"highest_filled": -9.49, "lowest_empty": -1.62}, "HSE06-D3(BJ)": {"highest_filled": -10.59, "lowest_empty": -1.39}}, "dipole_e_Å": 0.0}, {"state": "the arriving gas", "is": "a molecule of AlC₂H₆Cl", "lengths_Å": {"Al145–Cl146": 2.11}, "bonded_neighbours_Å": {"Al145": "C151 1.94, C147 1.94, Cl146 2.11", "Cl146": "Al145 2.11"}, "bader_charges_e": {"Al145": 2.36, "Cl146": -0.85}, "homo_lumo_gap_eV": {"r²SCAN+rVV10": 5.82, "HSE06-D3(BJ)": 6.49}}, {"state": "the path's start", "is": "a minimum", "energy_eV": -1.6, "lengths_Å": {"Cl146–Y27": 3.15, "Al145–F128": 1.74, "Al145–Cl146": 2.38, "F128–Y27": 2.23, "F128–Y28": 4.45}, "bonded_neighbours_Å": {"Y27": "8 F at 2.23 to 2.46, Cl146 3.15", "Y28": "F129 2.22, F98 2.22, F102 2.27, F109 2.27, F105 2.28, F104 2.30, F95 2.45, Cl146 2.76", "F128": "Al145 1.74, Y27 2.23", "Al145": "F128 1.74, C151 1.94, C147 1.95, Cl146 2.38", "Cl146": "Al145 2.38, Y28 2.76, Y27 3.15"}, "bader_charges_e": {"Y27": 2.42, "Y28": 2.4, "F128": -0.87, "Al145": 2.44, "Cl146": -0.81, "sum over the atoms from the gas": 0.1}, "gap_eV": {"r²SCAN+rVV10": 5.06, "HSE06-D3(BJ)": 5.91}, "dipole_e_Å": -0.1, "other_bonds_since_the_reactants": "Y28–Cl146 formed"}, {"state": "the saddle", "is": "a saddle", "energy_eV": -1.28, "lengths_Å": {"Cl146–Y27": 2.94, "Al145–F128": 1.71, "Al145–Cl146": 3.0, "F128–Y27": 2.22, "F128–Y28": 4.53}, "angles_deg": {"Al145–Cl146–Y27": 76, "F128–Y27–Cl146": 66, "Cl146–Al145–F128": 69, "Y27–F128–Al145": 138, "Y28–F128–Al145": 84}, "imaginary_wavenumber_per_cm": 118, "bonded_neighbours_Å": {"Y27": "8 F at 2.22 to 2.45, Cl146 2.94", "Y28": "F129 2.22, F98 2.24, F102 2.27, F105 2.28, F109 2.29, F104 2.32, F95 2.50, Cl146 2.72", "F128": "Al145 1.71, Y27 2.22", "Al145": "F128 1.71, C151 1.93, C147 1.94", "Cl146": "Y28 2.72, Y27 2.94"}, "bader_charges_e": {"Y27": 2.41, "Y28": 2.4, "F128": -0.88, "Al145": 2.43, "Cl146": -0.77}, "gap_eV": {"r²SCAN+rVV10": 5.49, "HSE06-D3(BJ)": 6.35}, "dipole_e_Å": 0.05}, {"state": "the path's end", "is": "a minimum", "energy_eV": -2.09, "lengths_Å": {"Cl146–Y27": 2.87, "Al145–F128": 1.74, "Al145–Cl146": 4.26, "F128–Y27": 2.25, "F128–Y28": 4.4}, "bonded_neighbours_Å": {"Y27": "8 F at 2.22 to 2.45, Cl146 2.87", "Y28": "F129 2.22, F98 2.25, F102 2.27, F105 2.28, F109 2.28, F104 2.32, F95 2.50, Cl146 2.72", "F128": "Al145 1.74, Y27 2.25", "Al145": "F128 1.74, F127 1.82, C151 1.94, C147 1.96", "Cl146": "Y28 2.72, Y27 2.87, Y31 3.13"}, "bader_charges_e": {"Y27": 2.41, "Y28": 2.4, "F128": -0.87, "Al145": 2.48, "Cl146": -0.75}, "gap_eV": {"r²SCAN+rVV10": 5.22, "HSE06-D3(BJ)": 6.1}, "dipole_e_Å": -0.09, "other_bonds_since_the_reactants": "Y28–Cl146, Y31–Cl146 and F127–Al145 formed"}, {"state": "the surface after the step", "is": "a minimum", "lengths_Å": {"Cl146–Y27": 2.74}, "bonded_neighbours_Å": {"Y27": "F124 2.21, F57 2.24, F102 2.26, F61 2.27, F101 2.30, F95 2.39, F67 2.45, Cl146 2.74", "Y28": "F129 2.22, F98 2.25, F105 2.28, F102 2.28, F109 2.30, F104 2.32, F95 2.47, Cl146 2.72", "Cl146": "Y28 2.72, Y27 2.74"}, "bader_charges_e": {"Y27": 2.4, "Y28": 2.4, "Cl146": -0.75}, "gap_eV": {"r²SCAN+rVV10": 6.51, "HSE06-D3(BJ)": 7.42}, "band_edges_from_the_vacuum_eV": {"r²SCAN+rVV10": {"highest_filled": -8.31, "lowest_empty": -1.8}, "HSE06-D3(BJ)": {"highest_filled": -8.96, "lowest_empty": -1.54}}, "dipole_e_Å": -0.15, "other_bonds_since_the_reactants": "Y28–Cl146 formed"}, {"state": "the leaving gas", "is": "a molecule of AlC₂H₆F", "lengths_Å": {"Al145–F128": 1.66}, "bonded_neighbours_Å": {"F128": "Al145 1.66", "Al145": "F128 1.66, C147 1.94, C151 1.94"}, "bader_charges_e": {"F128": -0.89, "Al145": 2.41}, "homo_lumo_gap_eV": {"r²SCAN+rVV10": 6.15, "HSE06-D3(BJ)": 6.7}}]}, "structures": {"about": "Positions in Å of the reacting groups and the atoms that hold them, with the vacuum along +z. The minima and saddles are r²SCAN+rVV10's. The slab is periodic in its plane, so two bonded atoms may be printed a cell apart.", "the path's start": "Y27 10.58 5.63 14.17; Y28 8.98 2.26 14.08; Y31 6.18 5.57 14.12; F127 13.73 4.20 15.37; F128 11.45 5.30 16.20; Al145 10.94 4.20 17.44; Cl146 8.89 3.96 16.25; C147 11.99 2.55 17.38; H148 13.05 2.79 17.49; H149 11.73 1.86 18.19; H150 11.84 1.98 16.46; C151 10.45 5.13 19.07; H152 9.82 4.52 19.72; H153 11.33 5.40 19.65; H154 9.90 6.05 18.86", "the saddle": "Y27 10.55 5.62 14.15; Y28 8.98 2.28 14.11; Y31 6.19 5.56 14.13; F127 13.77 4.19 15.48; F128 11.64 5.38 16.08; Al145 11.88 4.17 17.25; Cl146 9.09 4.06 16.16; C147 12.25 2.27 17.09; H148 13.31 2.08 17.30; H149 11.69 1.75 17.88; H150 11.95 1.73 16.19; C151 11.97 5.06 18.97; H152 12.05 4.37 19.81; H153 12.84 5.72 19.01; H154 11.10 5.69 19.13", "the path's end": "Y27 10.53 5.62 14.21; Y28 8.95 2.29 14.08; Y31 6.30 5.51 14.16; F127 13.75 4.28 15.54; F128 11.45 5.22 16.21; Al145 12.71 4.34 17.04; Cl146 8.61 4.31 15.89; C147 12.33 2.43 17.26; H148 13.20 1.90 17.67; H149 11.52 2.32 17.98; H150 11.97 1.83 16.41; C151 13.56 5.44 18.38; H152 14.53 5.05 18.69; H153 13.72 6.46 18.02; H154 12.95 5.52 19.29"}, "run_times": ["search for a molecule's low forms with the learned potential OrbMol-v2, 2 runs (10 atoms): 18 to 21 s each on 8 vCPUs (AMD EPYC).", "search for the step's paths with the learned potential PET-MAD and D3(BJ), 2 runs (154 atoms): 11,898 to 18,277 s each on 16 vCPUs (AMD EPYC).", "r²SCAN+rVV10 relaxation, with the learned potential PET-MAD choosing the steps, 13 runs (144 to 154 atoms): 45 to 316 s each on 16 vCPUs (AMD EPYC, Intel Xeon).", "r²SCAN+rVV10 single point, with a search for lower electronic states, 19 runs (144 to 154 atoms): 117 to 638 s each on 16 vCPUs (AMD EPYC, AMD EPYC 9755, Intel Xeon, Intel Xeon 6975P-C).", "r²SCAN+rVV10 relaxation of a molecule in the DFT code, with the learned potential PET-MAD choosing the steps, 4 runs (10 atoms): 19 to 29 s each on 8 vCPUs (AMD EPYC, Intel Xeon).", "r²SCAN+rVV10 single point of a molecule in the DFT code, with a search for lower electronic states, 6 runs (10 atoms): 26 to 54 s each on 8 vCPUs (AMD EPYC, AMD EPYC 9755, Intel Xeon).", "r²SCAN+rVV10 search for saddles and their ends in the DFT code, with the learned potential PET-MAD choosing the steps, 2 runs (154 atoms): 1,902 to 3,532 s each on 16 vCPUs (AMD EPYC).", "rev-vdW-DF2 single point of a molecule in the DFT code, with a search for lower electronic states, 5 runs (10 atoms): 18 to 60 s each on 8 vCPUs (AMD EPYC, Intel Xeon).", "RPBE single point of a molecule in the DFT code, with a search for lower electronic states, 5 runs (10 atoms): 11 to 39 s each on 8 vCPUs (AMD EPYC, Intel Xeon).", "HSE06-D3(BJ) single point of a molecule in the DFT code, with a search for lower electronic states, 5 runs (10 atoms): 29 to 46 s each on 8 vCPUs (AMD EPYC, AMD EPYC 9755, Intel Xeon).", "ωB97M-V single point of a molecule in the DFT code, with a search for lower electronic states, 3 runs (10 atoms): 50 to 192 s each on 8 vCPUs (AMD EPYC, Intel Xeon).", "rev-vdW-DF2 single point, with a search for lower electronic states, 3 runs (144 atoms): 46 to 113 s each on 16 vCPUs (AMD EPYC).", "RPBE single point, with a search for lower electronic states, 3 runs (144 atoms): 39 to 85 s each on 16 vCPUs (AMD EPYC).", "HSE06-D3(BJ) single point, with a search for lower electronic states, 3 runs (144 atoms): 20 to 22 s each on one H200.", "ωB97M-V single point, with a search for lower electronic states, 3 runs (144 atoms): 43 to 69 s each on one H200.", "rev-vdW-DF2 single points on 4 structures in the DFT code, with a search for lower electronic states, 2 runs (154 atoms): 801 to 847 s each on 16 vCPUs (Intel Xeon).", "RPBE single points on 4 structures in the DFT code, with a search for lower electronic states, 2 runs (154 atoms): 326 to 369 s each on 16 vCPUs (Intel Xeon).", "HSE06-D3(BJ) single points on 4 structures in the DFT code, with a search for lower electronic states (154 atoms): 2,859 s on 16 vCPUs (AMD EPYC).", "a run of the DFT code that needed more memory (154 atoms): 5,520 s on 16 vCPUs (Intel Xeon).", "ωB97M-V single points on 4 structures in the DFT code, with a search for lower electronic states (154 atoms): 9,005 s on 32 vCPUs (AMD EPYC 9755).", "r²SCAN+rVV10 force constants by finite differences in the DFT code, 10 runs (144 to 154 atoms): 180 to 3,021 s each on 16 vCPUs (AMD EPYC, Intel Xeon).", "r²SCAN+rVV10 force constants by finite differences in the DFT code, 3 runs (10 atoms): 241 to 604 s each on 8 vCPUs (AMD EPYC, Intel Xeon).", "HSE06-D3(BJ) single points on 4 structures in the DFT code, with a search for lower electronic states (154 atoms): 91 s on one H100.", "ωB97M-V single points on 4 structures in the DFT code, with a search for lower electronic states (154 atoms): 281 s on one H100.", "search for bound states with the learned potential PET-MAD and D3(BJ) (154 atoms): 360 s on 16 vCPUs (Intel Xeon).", "search for low forms with the learned potential PET-MAD and D3(BJ) (144 atoms): 2,013 s on 16 vCPUs (AMD EPYC).", "r²SCAN+rVV10 relaxation of a molecule in the DFT code, with the learned potential OrbMol-v2 choosing the steps, 2 runs (10 atoms): 19 to 28 s each on 16 vCPUs (AMD EPYC).", "a run of the DFT code that needed more memory, 2 runs (10 atoms): 33 to 49 s each on 8 vCPUs (AMD EPYC).", "ωB97M-V single point of a molecule in the DFT code, with a search for lower electronic states, 2 runs (10 atoms): 17 to 19 s each on one H200."]}